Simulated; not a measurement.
{"formula": "Ti3CrRu4", "space_group": "P4/mmm", "property": "magnetic ground state among collinear orders", "method": {"name": "r²SCAN", "program": "dft", "known_error": "On metals of V to Ni other than oxides and halides in our tests, it told rightly whether a magnet has a net moment or is an antiferromagnet in 82 of 96, made strong magnets' net moments 14% too large on average, and gave moments to 13 of 22 that have no magnetic order. Its competing phases and elements may have used any of our builds. Put on one zero, their energies agreed within 0.13 meV per atom in nine of ten, but about one magnetic run in fifty ended in another state."}, "notes": ["The moments are spins alone, and a site's is that within a sphere whose radius is about 0.4 of its atom's shortest bond.", "r²SCAN puts the magnetic metals Cr, Fe and Co too low in energy beside many of their compounds, so one that has been made can seem unstable, most of all where that element is among its competing phases.", "Plain r²SCAN's moments in the antiferromagnetic metals that we tested were about right where the measured ones are large, but 1 to 2 μB too high where those are about 2 μB or less. Plain r²SCAN also gives moments, small or large, to many metals that have no magnetic order."], "caution": "Some of these results are doubtful; see the notes after them.", "values": {"magnetic_order": "antiferromagnetic", "kind_of_order_is_decided_in_this_method": true, "net_moment_μB_per_formula_unit": 0.0, "site_moments_μB": {"Cr": [2.56, -2.56]}, "list_of_orders": [{"order": "spins opposed in half of the Cr–Cr pairs at 3.06 Å, all at 4.33 Å and half at 12.12 Å", "energy_meV_per_magnetic_atom": -86}, {"order": "the ground state's order (spins opposed in half of the Cr–Cr pairs at 3.06 Å, all at 4.33 Å and all at 12.12 Å)", "energy_meV_per_magnetic_atom": -80}, {"order": "spins opposed in half of the Cr–Cr pairs at 3.06 Å, all at 4.33 Å and none at 12.12 Å", "energy_meV_per_magnetic_atom": -79}, {"order": "spins opposed in all of the Cr–Cr pairs at 3.06 Å, none at 4.33 Å and none at 12.12 Å", "energy_meV_per_magnetic_atom": -62}, {"order": "parallel spins", "energy_meV_per_magnetic_atom": 0}]}, "structure": {"cell": {"a": 3.06, "c": 12.12}, "sites": [["Ti", "1a", 0, 0, 0], ["Ti", "2g", 0, 0, 0.2542], ["Cr", "1b", 0, 0, 0.5], ["Ru", "2h", 0.5, 0.5, 0.1264], ["Ru", "2h", 0.5, 0.5, 0.3769]], "relaxed_in": "r²SCAN", "starting_structure": "a calculated one from the Alexandria database"}, "ground_state": {"method": "r²SCAN", "program": "dft", "energy_above_hull_meV_per_atom": 51}, "notes_on_the_results": {"notes": ["By their coarse meshes of k-points, the list's energies can be several meV off.", "Spins are opposed in half of the Cr–Cr pairs at 3.06 Å and in all at 4.33 Å. The spins form alternating (101) layers, 3.0 Å apart.", "This is the lowest state found from nine collinear starts. The list's distances and energies, per Cr, are from rougher runs with fewer k-points, on the structure relaxed from parallel spins. With the two compared states relaxed and with the full k-points, this state lies 85 meV per Cr below parallel spins. The order that is lowest in the list ends 0.4 meV per Cr above this one. The list leaves out further states, from −54 up."]}}